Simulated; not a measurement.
{"formula": "BiAuSnTe3", "space_group": "P2_1/m", "property": "refractive index and optical absorption", "method": {"name": "r²SCAN with spin–orbit coupling, by independent particles, with the shift that would give HSE06's gap without the coupling, and without excitons, local fields or phonons", "program": "dft", "known_error": "In our tests it missed 15 measured gaps of compounds of Tl, Pb or Bi by 0.4 eV on average, mostly too low, and eight refractive indices were 4% too high."}, "notes": ["Each transition is smeared by 0.1 eV, which limits how well an onset is placed.", "The remaining notes are on the crystal's structure and ground state.", "The ground state's two gaps alone don't show whether spin–orbit coupling has inverted the bands.", "Without spin–orbit coupling, the gap in r²SCAN+rVV10 of a compound of Pb, Bi or Po can be far wider than the real one, as it is in PbTe and Bi₂Te₃.", "With spin–orbit coupling a gap in r²SCAN+rVV10 is usually too narrow, unless the bands are inverted, so it needn't be nearer the real one than the gap without."], "caution": "The crystal's structure or ground state is in some doubt; see the notes after the results.", "structure": {"cell": {"a": 8.529, "b": 4.341, "c": 10.148, "beta": 100.59}, "sites": [["Bi", "2e", 0.1686, 0.25, 0.1405], ["Au", "2e", 0.5712, 0.25, 0.5833], ["Sn", "2e", 0.6773, 0.25, 0.3076], ["Te", "2e", 0.0889, 0.25, 0.8383], ["Te", "2e", 0.2207, 0.25, 0.4687], ["Te", "2e", 0.5674, 0.25, 0.8553]], "relaxed_in": "r²SCAN+rVV10", "starting_structure": "a calculated one from the Alexandria database"}, "values": {"refractive_index_at_long_wavelengths": 5.27, "electronic_permittivity": 27.8, "refractive_index_at_589_nm": 4.47, "refractive_index_at_589_nm_by_polarisation": {"nearly perpendicular to the bc plane": 3.87, "along b": 4.56, "at 7° from c": 5.11}, "birefringence_at_long_wavelengths": 1.32, "birefringence_at_589_nm": 1.248, "abbe_number": null, "onset_of_direct_absorption_at_1_per_μm_eV": 0.87, "onset_above_band_gap_eV": 0.22, "onset_of_direct_absorption_at_10_per_μm_eV": 0.94, "direct_absorption_at_589_nm_per_μm": 68, "efficiency_of_an_ideal_solar_cell_0.5_μm_thick_by_direct_absorption_percent": 18.0}, "ground_state": {"method": "r²SCAN+rVV10", "program": "dft", "energy_above_hull_meV_per_atom": 89, "magnetic_order": "none"}, "notes_on_the_results": {"notes": ["Every transition is moved up by 0.32 eV, which without the coupling would make the least direct gap 1.19 eV, as in HSE06. The coupling narrows r²SCAN's least direct gap by 0.32 eV, to 0.55 eV, which the shift makes 0.87 eV. It narrows r²SCAN's band gap by 0.23 eV, and the same change turns the 0.88 eV in HSE06 into 0.65 eV.", "The polarisations' onsets lie close together: their spread, from where one reaches 1 per μm to where all do, is 0.03 eV.", "Up to 8 eV, the mean ε₂, smoothed by 0.1 eV, has a peak of 31 at 1.7 eV.", "Light of 589 nm lies above the direct gap, so the index there is the real part of a complex one, which we haven't tested and which can change fast with the wavelength. The mean index doesn't rise from 656 nm to 486, where it is 5.00 and 4.01, so it has no Abbe number.", "Sunlight (AM1.5G) offers 61.1 mA/cm² above the band gap of 0.65 eV, of which a film 500 nm thick on a mirror, with no reflection at its front, absorbs 52.1 by direct transitions. With only the radiative loss of a perfect absorber with that gap, a film's efficiency would be 18.0%.", "Without the coupling, by the same functional and shift, absorption would reach 1 per μm at 1.19 eV, which is 0.31 eV above its band gap of 0.88 eV; the spread between polarisations would be 0.12 eV; at 589 nm the absorption would be 80 per μm and the index 5.47; a film's efficiency would be 21.7%.", "The remaining notes are on the crystal's structure and ground state.", "Started from a learned potential's guess instead, DFT relaxes the crystal into another form, with space group P2_1/m and 31.38 Å³ per atom, which is 18 meV per atom lower, and which the energy above the hull doesn't count."]}, "run_times": {"this_property": ["r²SCAN single point, 2 runs (12 atoms): 12 s (30 k-points) and 20 s (100 k-points) on 4 vCPUs (AMD EPYC).", "r²SCAN single point with band energies, 4 runs (12 atoms, 60 k-points): from 12 s (bands at 45 k-points) to 19 s (bands at 82 k-points) on 16 vCPUs, summing to 62 s.", "r²SCAN single point with band energies (12 atoms, 60 k-points, bands at 15 k-points): 29 s on 4 vCPUs (AMD EPYC).", "HSE06 single point with band energies (12 atoms, 50 k-points, bands at 12 k-points): 47 s on 16 vCPUs (AMD EPYC).", "r²SCAN+SOC single point with band energies (12 atoms, 48 k-points, with a search for the band edges over many further k-points): 23 s on 16 vCPUs (AMD EPYC).", "r²SCAN+SOC ground state and band symmetries (12 atoms, 96 k-points): 3.1 min on 16 vCPUs (AMD EPYC).", "r²SCAN+SOC single point with independent-particle optics (12 atoms, 80 k-points, 640-point k-mesh for the optics, 322 bands): 10 min on 16 vCPUs (AMD EPYC).", "r²SCAN single point with independent-particle optics (12 atoms, 80 k-points, 640-point k-mesh for the optics, 161 bands): 67 s on 16 vCPUs (AMD EPYC).", "r²SCAN single point with independent-particle optics (12 atoms, 96 k-points, 48-point k-mesh for the optics, 161 bands, k·p interpolation between the k-points): 2.4 min on 4 vCPUs (AMD EPYC).", "Together these used 4.6 vCPU-hours."]}}